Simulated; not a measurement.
{"formula": "YAl2", "space_group": "P6_3/mmc", "property": "orbital make-up of the electronic states", "method": {"name": "r²SCAN, with Löwdin's projections of the states", "program": "our DFT code", "known_error": "In our tests on 61 crystals, our DFT code and VASP agreed within 0.05 eV on a centre and 1 point on a share nine times in ten, but another choice of orbitals often changes a share by 10 to 60% of itself, and typically moves a centre by 0.1 eV, or by 0.3 for an early metal's d and 0.7 for a metal's p."}, "notes": ["Our DFT code projects the states on free atoms' orbitals, made orthogonal by Löwdin's method, and our own script averages over energy, so counts and shares are approximate.", "A shell's centre is the mean energy of the middle 80% of its filled states, over all its element's atoms, and its marks are the means around their 10% and 90% points. Its count includes its share of the bonds, so a formally empty shell has one too.", "Energies are from the Fermi level, and states are counted down to −17 eV. A shell may have gaps between its marks, so its centre is a mean and needn't be a level. Weight in a distant band can pull a mark far out, and the centre too.", "Densities of states are of both spins, and are converged to about 5%, except beside narrow peaks and in dips. Those at the Fermi level are averaged over about 0.1 eV, so beside a steep edge they take in its tail.", "The rest of the states lies in shells that aren't named, such as most elements' outer s, or in no orbital, as between the atoms. Most metals' empty p shells aren't projected on, so their neighbours' counts and shares take in part of that weight.", "The d shell of Y is wide enough to take in part of the neighbours' states, so its weight in the filled states and at the Fermi level can be too high."], "values": {"filled_shells": {"Y 4d": {"electrons_per_atom": 2.2, "centre_eV": -1.8, "lower_mark_eV": -5.3, "upper_mark_eV": -0.2}, "Al 3p": {"electrons_per_atom": 2.2, "centre_eV": -3.05, "lower_mark_eV": -6.9, "upper_mark_eV": -0.7}}, "states_at_the_fermi_level_per_eV_per_atom": 0.6, "mean_states_per_eV_per_atom_in_ranges_from_the_fermi_level": {"−1.5 to 0 eV": 0.55, "−0.3 to 0 eV": 0.63, "0 to 0.3 eV": 0.41, "0 to 1.5 eV": 0.44}, "shares_at_the_fermi_level_percent": {"Y 4d": 57, "Al 3p": 33, "the rest": 10}, "states_at_the_fermi_level_per_eV_per_atom_of_its_element": {"Y 4d": 1.01, "Al 3p": 0.3}}, "structure": {"cell": {"a": 5.527, "c": 9.169}, "sites": [["Y", "4f", "1/3", "2/3", 0.0673], ["Al", "2a", 0, 0, 0], ["Al", "6h", 0.8298, 0.6596, 0.25]], "relaxed_in": "r²SCAN", "starting_structure": "a calculated one from the Alexandria database"}, "ground_state": {"method": "r²SCAN", "program": "our DFT code", "energy_above_hull_meV_per_atom": 16, "magnetic_order": "none"}, "notes_on_the_results": {"notes": ["Within 1.5 eV of the Fermi level the density of states, per eV and atom and averaged over about 0.1 eV, is highest (0.77) at +1.40 eV. Within 1.5 eV of the Fermi level it is lowest (0.30) at +0.85 eV.", "The remaining notes are on the crystal's structure and ground state.", "The crystal lies 16 meV per atom above another structure of this formula, one from the Materials Project in space group Fd-3m."]}, "run_times": {"this_property": ["Our DFT code, r²SCAN single point with density of states (12 atoms, 256 k-points, 1,372-point k-mesh for the density of states): 10 s on 16 vCPUs (AMD EPYC)."]}}